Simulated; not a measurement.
{"formula": "IrCuGa2", "space_group": "Cmme", "property": "orbital make-up of the electronic states", "method": {"name": "r²SCAN, with Löwdin's projections of the states", "program": "our DFT code", "known_error": "In our tests on 61 crystals, our DFT code and VASP agreed within 0.05 eV on a centre and 1 point on a share nine times in ten, but another choice of orbitals often changes a share by 10 to 60% of itself, and typically moves a centre by 0.1 eV, or by 0.3 for an early metal's d and 0.7 for a metal's p."}, "notes": ["Our DFT code projects the states on free atoms' orbitals, made orthogonal by Löwdin's method, and our own script averages over energy, so counts and shares are approximate.", "A shell's centre is the mean energy of the middle 80% of its filled states, over all its element's atoms, and its marks are the means around their 10% and 90% points. Its count includes its share of the bonds, so a formally empty shell has one too.", "Energies are from the Fermi level, and states are counted down to −12 eV, or −17 for Ga 4s and Ga 4p. A shell may have gaps between its marks, so its centre is a mean and needn't be a level. Weight in a distant band can pull a mark far out, and the centre too.", "Densities of states are of both spins, and are converged to about 5%, except beside narrow peaks and in dips. Those at the Fermi level are averaged over about 0.1 eV, so beside a steep edge they take in its tail.", "The rest of the states lies in shells that aren't named, such as most elements' outer s, or in no orbital, as between the atoms. Most metals' empty p shells aren't projected on, so their neighbours' counts and shares take in part of that weight.", "These states are calculated without spin–orbit coupling, which would split Ir 5d."], "structure": {"cell": {"a": 5.078, "b": 8.148, "c": 5.248}, "sites": [["Ir", "4g", 0, 0.25, 0.314], ["Cu", "4a", 0.25, 0, 0], ["Ga", "4b", 0.25, 0, 0.5], ["Ga", "4g", 0, 0.25, 0.8292]], "relaxed_in": "r²SCAN", "starting_structure": "a calculated one, made by putting other elements into a structure from the Materials Project or the Crystallography Open Database and relaxing it with the learned potential PET-OMat"}, "values": {"filled_shells": {"Ir 5d": {"electrons_per_atom": 8.1, "centre_eV": -3.67, "lower_mark_eV": -6.3, "upper_mark_eV": -1.8}, "Cu 3d": {"electrons_per_atom": 9.7, "centre_eV": -3.87, "lower_mark_eV": -5.1, "upper_mark_eV": -2.7}, "Ga 4s": {"electrons_per_atom": 1.1, "centre_eV": -8.04, "lower_mark_eV": -11.4, "upper_mark_eV": -2.9}, "Ga 4p": {"electrons_per_atom": 2.3, "centre_eV": -5.25, "lower_mark_eV": -9.8, "upper_mark_eV": -1.7}}, "states_at_the_fermi_level_per_eV_per_atom": 0.1, "mean_states_per_eV_per_atom_in_ranges_from_the_fermi_level": {"−1.5 to 0 eV": 0.18, "−0.3 to 0 eV": 0.07, "0 to 0.3 eV": 0.11, "0 to 1.5 eV": 0.35}, "shares_at_the_fermi_level_percent": {"Ir 5d": 48, "Ga 4p": 27, "Ga 4s": 11, "Cu 3d": 4, "the rest": 11}, "states_at_the_fermi_level_per_eV_per_atom_of_its_element": {"Ir 5d": 0.19, "Cu 3d": 0.014, "Ga 4s": 0.023, "Ga 4p": 0.053}}, "ground_state": {"method": "r²SCAN", "program": "our DFT code", "energy_above_hull_meV_per_atom": 12, "magnetic_order": "none"}, "notes_on_the_results": {"notes": ["Within 1.5 eV of the Fermi level the density of states, per eV and atom and averaged over about 0.1 eV, is highest (0.54) at +1.10 eV. Within 1.5 eV of the Fermi level it is lowest (0.043) at −0.30 eV."]}, "run_times": {"this_property": ["Our DFT code, r²SCAN single point with density of states (8 atoms, 448 k-points, 2,925-point k-mesh for the density of states): 15 s on 16 vCPUs (AMD EPYC)."]}}